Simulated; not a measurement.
{"formula": "Zr2Ir2Ge", "space_group": "C2/c", "property": "orbital make-up of the electronic states", "method": {"name": "r²SCAN, with Löwdin's projections of the states", "program": "our DFT code", "known_error": "In our tests on 61 crystals, our DFT code and VASP agreed within 0.05 eV on a centre and 1 point on a share nine times in ten, but another choice of orbitals often changes a share by 10 to 60% of itself, and typically moves a centre by 0.1 eV, or by 0.3 for an early metal's d and 0.7 for a metal's p."}, "notes": ["Our DFT code projects the states on free atoms' orbitals, made orthogonal by Löwdin's method, and our own script averages over energy, so counts and shares are approximate.", "A shell's centre is the mean energy of the middle 80% of its filled states, over all its element's atoms, and its marks are the means around their 10% and 90% points. Its count includes its share of the bonds, so a formally empty shell has one too.", "Energies are from the Fermi level, and states are counted down to −12 eV, or −17 for Zr 4d, Ge 4s and Ge 4p. A shell may have gaps between its marks, so its centre is a mean and needn't be a level. Weight in a distant band can pull a mark far out, and the centre too.", "Densities of states are of both spins, and are converged to about 5%, except beside narrow peaks and in dips. Those at the Fermi level are averaged over about 0.1 eV, so beside a steep edge they take in its tail.", "The rest of the states lies in shells that aren't named, such as most elements' outer s, or in no orbital, as between the atoms. Most metals' empty p shells aren't projected on, so their neighbours' counts and shares take in part of that weight.", "These states are calculated without spin–orbit coupling, which would split Ir 5d."], "values": {"filled_shells": {"Zr 4d": {"electrons_per_atom": 2.9, "centre_eV": -2.62, "lower_mark_eV": -5.5, "upper_mark_eV": -0.4}, "Ir 5d": {"electrons_per_atom": 8.0, "centre_eV": -3.1, "lower_mark_eV": -5.1, "upper_mark_eV": -1.2}, "Ge 4s": {"electrons_per_atom": 1.4, "centre_eV": -9.66, "lower_mark_eV": -10.7, "upper_mark_eV": -3.8}, "Ge 4p": {"electrons_per_atom": 3.0, "centre_eV": -3.92, "lower_mark_eV": -6.2, "upper_mark_eV": -0.8}}, "states_at_the_fermi_level_per_eV_per_atom": 0.44, "mean_states_per_eV_per_atom_in_ranges_from_the_fermi_level": {"−1.5 to 0 eV": 0.69, "−0.3 to 0 eV": 0.58, "0 to 0.3 eV": 0.5, "0 to 1.5 eV": 0.57}, "shares_at_the_fermi_level_percent": {"Zr 4d": 48, "Ir 5d": 28, "Ge 4p": 11, "Ge 4s": 1, "the rest": 11}, "states_at_the_fermi_level_per_eV_per_atom_of_its_element": {"Zr 4d": 0.53, "Ir 5d": 0.31, "Ge 4s": 0.016, "Ge 4p": 0.25}}, "structure": {"cell": {"a": 9.509, "b": 5.604, "c": 6.917, "beta": 107.27}, "sites": [["Zr", "8f", 0.1586, 0.1186, 0.1552], ["Ir", "8f", 0.1269, 0.3855, 0.48], ["Ge", "4e", 0, 0.7208, 0.25]], "relaxed_in": "r²SCAN", "starting_structure": "a calculated one from the Alexandria database"}, "ground_state": {"method": "r²SCAN", "program": "our DFT code", "energy_above_hull_meV_per_atom": 80, "magnetic_order": "none"}, "notes_on_the_results": {"notes": ["Within 1.5 eV of the Fermi level the density of states, per eV and atom and averaged over about 0.1 eV, is highest (0.91) at the lower end of that range. Within 1.5 eV of the Fermi level it is lowest (0.44) at +0.05 eV."]}, "run_times": {"this_property": ["Our DFT code, r²SCAN single point with density of states (10 atoms, 384 k-points, 1,960-point k-mesh for the density of states): 37 s on 16 vCPUs (AMD EPYC)."]}}